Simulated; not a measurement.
{"formula": "Cu2ZnSiSe2S2", "space_group": "C2", "property": "Seebeck coefficient against doping and temperature", "of": {"carriers": "electrons"}, "method": {"name": "Boltzmann equation at a constant relaxation time, on HSE06's bands with spin–orbit coupling, as our own script fitted them to its levels and r²SCAN's", "program": "The DFT code and BoltzTraP2 26.3.1", "known_error": "In our only tests with gaps over 1 eV in r²SCAN, on three oxides and TiCoSb, whose gaps reach 2.2 eV, it fell short of all 14 measured coefficients, typically by a third."}, "notes": ["BoltzTraP2 interpolated the bands from 394 k-points that symmetry leaves distinct, and misses further points near the edges by about 1 meV.", "Each mass is that of one parabolic band with as many electrons and the same conductivity or Seebeck coefficient.", "The values without an axis are for grains of all orientations side by side. In so low a symmetry the axes are the conductivity's principal ones, which are found anew at each doping and temperature.", "While one sign of carrier conducts, the coefficient depends on how the relaxation time changes with energy, and not on its length. The second set of values has scattering in proportion to the density of states, which in doped crystals missed measurements by more, nearly always falling short, and sometimes had the wrong sign.", "Doping only moves the Fermi level in the static crystal's bands, which is crude at 10²¹ per cm³. Phonon drag and polarons are left out, and whether the crystal can be so doped or so heated isn't calculated.", "The remaining notes are on the crystal's structure and ground state.", "r²SCAN puts Cu's and Ag's filled d levels too high, so such a compound's gap is typically 0.6 to 1.1 eV too narrow, and can close."], "caution": "Some of these results are doubtful; see the notes after them.", "values": {"net_doping_per_cm3": [1e+18, 1e+19, 1e+20, 1e+21], "seebeck_coefficient_microvolt_per_K": {"300 K": [-287, -116, -41, null], "600 K": [-381, -195, -90, null], "900 K": [-455, -266, -142, null]}, "seebeck_coefficient_with_scattering_by_density_of_states_microvolt_per_K": {"300 K": [-236, -77, 14, null], "600 K": [-321, -137, 0, null], "900 K": [-374, -182, -25, null]}, "seebeck_coefficient_by_axis_microvolt_per_K": {"best conducting": {"300 K": [-287, -116, -41, null], "600 K": [-381, -195, -92, null], "900 K": [-456, -268, -146, null]}, "second": {"300 K": [-287, -116, -41, null], "600 K": [-381, -195, -93, null], "900 K": [-457, -268, -147, null]}, "third": {"300 K": [-287, -116, -40, null], "600 K": [-380, -195, -86, null], "900 K": [-451, -262, -132, null]}}, "conductivity_over_relaxation_time_1e18_per_ohm_m_s": {"300 K": [0.14, 1.3, 9.7, null], "600 K": [0.12, 1.2, 9.3, null], "900 K": [0.11, 1.1, 8.7, null]}, "conductivity_over_relaxation_time_by_axis_1e18_per_ohm_m_s": {"best conducting": {"300 K": [0.14, 1.4, 10, null], "600 K": [0.13, 1.3, 9.9, null], "900 K": [0.12, 1.2, 9.4, null]}, "second": {"300 K": [0.14, 1.3, 10, null], "600 K": [0.13, 1.3, 9.8, null], "900 K": [0.12, 1.1, 9.2, null]}, "third": {"300 K": [0.12, 1.2, 8.7, null], "600 K": [0.11, 1.1, 8.3, null], "900 K": [0.1, 0.97, 7.6, null]}}, "fermi_level_above_the_conduction_band_bottom_eV": {"300 K": [-0.02, 0.08, 0.32, null], "600 K": [-0.1, 0.04, 0.29, null], "900 K": [-0.2, -0.01, 0.25, null]}, "conductivity_mass_in_electron_masses": {"300 K": [0.21, 0.22, 0.29, null], "600 K": [0.23, 0.23, 0.3, null], "900 K": [0.25, 0.26, 0.32, null]}, "seebeck_mass_in_electron_masses": {"300 K": [0.2, 0.2, 0.29, null], "600 K": [0.21, 0.21, 0.34, null], "900 K": [0.25, 0.26, 0.4, null]}, "highest_power_factor_over_relaxation_time_1e10_W_per_m_K2_s": {"300 K": 4.3, "600 K": 16, "900 K": 35}, "doping_at_that_power_factor_per_cm3": {"300 K": 4e+20, "600 K": 4e+20, "900 K": 5e+20}, "seebeck_coefficient_at_that_power_factor_microvolt_per_K": {"300 K": -40, "600 K": -75, "900 K": -106}, "with_a_coefficient_of_at_least_100_microvolt_per_K": {"highest_power_factor_over_relaxation_time_1e10_W_per_m_K2_s": {"300 K": 1.8, "600 K": 5.8}, "doping_at_that_power_factor_per_cm3": {"300 K": 8e+18, "600 K": 6e+19}, "seebeck_coefficient_at_that_power_factor_microvolt_per_K": {"300 K": -133, "600 K": -100}}, "gap_of_these_bands_eV": 2.03}, "structure": {"cell": {"a": 12.006, "b": 5.363, "c": 5.373, "beta": 116.04}, "sites": [["Cu", "4c", 0.2502, 0, 0.2811], ["Zn", "2a", 0, 0.4911, 0], ["Si", "2b", 0, 0.0148, 0.5], ["Se", "4c", 0.1277, 0.7682, 0.8631], ["S", "4c", 0.1204, 0.2381, 0.3859]], "relaxed_in": "r²SCAN", "starting_structure": "a calculated one from the Open Quantum Materials Database"}, "ground_state": {"method": "r²SCAN", "program": "dft", "energy_above_hull_meV_per_atom": 10, "magnetic_order": "none"}, "notes_on_the_results": {"notes": ["The bands are r²SCAN's, corrected by a fit to HSE06's own levels at 46 k-points. Near the edges the fit misses a point that is left out of it by about 6 meV, on average.", "The bands have a gap of 2.03 eV, against a gap of 1.23 eV in r²SCAN with spin–orbit coupling.", "Within 0.3 eV of their bottom, the conduction bands have minima at Γ (one valley).", "A null Seebeck coefficient at one doping is where the Fermi level would lie over 0.5 eV beyond the gap, which wasn't calculated.", "The highest power factor is sought among the dopings of 10¹⁷ to 10²¹ per cm³ that give the coefficient the carriers' own sign, and leave the Fermi level within 0.5 eV of the gap. At 300, 600 and 900 K it is still rising at one of those limits. At 300 and 600 K its coefficient is under 100 μV/K in size, so the carriers' own conduction of heat would leave a poor thermoelectric."]}, "run_times": {"this_property": ["r²SCAN+SOC single point with band energies, 7 runs (8 atoms, 60 k-points): from 10 s (bands at 10 k-points) to 27 s (bands at 111 k-points) on 16 vCPUs (AMD EPYC), summing to 2.2 min.", "r²SCAN+SOC single point with band energies (8 atoms, 60 k-points, bands at 5 k-points): 23 s on 4 vCPUs (AMD EPYC).", "Gaussian-process model of a hybrid's correction to the bands, 3 runs: 2 to 3 s each on 4 vCPUs (AMD EPYC), summing to 8 s.", "HSE06+SOC single point with band energies, 2 runs (8 atoms, 3×3×3 k-mesh, light settings): 94 s (bands at 16 k-points) and 2.0 min (bands at 20 k-points) on 16 vCPUs (AMD EPYC).", "BoltzTraP2, band interpolation and Boltzmann transport (8 atoms, 10 bands, 394 irreducible k-points): 29 s on 4 vCPUs (AMD EPYC).", "BoltzTraP2, band interpolation and search for valleys (8 atoms, 10 bands, 394 irreducible k-points): 24 s on 4 vCPUs (AMD EPYC).", "Together these used 98 vCPU-minutes."]}}